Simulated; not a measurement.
{"formula": "SrPdGeO5", "space_group": "C2/c", "property": "effective masses", "method": {"name": "r²SCAN without spin–orbit coupling or phonons, as the bare bands' conductivity masses, averaged over each edge's carriers at 300 K", "program": "The DFT code and BoltzTraP2 26.3.1"}, "notes": ["A carrier's mass is the harmonic mean over directions.", "The distance to the next band is the least at one k-point, among the states within 0.1 eV of the edge.", "Coordinates of k are in the reciprocal axes of the conventional cell."], "caution": "Some of these results are doubtful; see the notes after them.", "structure": {"cell": {"a": 6.778, "b": 9.181, "c": 7.251, "beta": 115.08}, "sites": [["Sr", "4e", 0, 0.3393, 0.25], ["Pd", "4a", 0, 0, 0], ["Ge", "4e", 0, 0.6945, 0.25], ["O", "4e", 0, 0.0812, 0.25], ["O", "8f", 0.1043, 0.2027, 0.6073], ["O", "8f", 0.1908, 0.4269, 0.9285]], "relaxed_in": "r²SCAN", "starting_structure": "a calculated one from the Alexandria database"}, "values": {"electron_mass_mₑ": 1.0, "electron_masses_by_direction_mₑ": {"at 10° from the normal to the bc plane": 0.61, "along b": 0.9, "at 10° from c": 3.9}, "electron_density_of_states_mass_mₑ": 1.2, "effective_density_of_conduction_states_at_300_K_per_cm3": 3.4e+19, "conduction_bottom_at": "zone-boundary point k = (0, 1, 0)", "distance_to_the_next_conduction_band_eV": 0.39, "hole_mass_mₑ": 2.2, "hole_masses_by_direction_mₑ": {"along c": 0.84, "along b": 10, "normal to the bc plane": 21}, "hole_density_of_states_mass_mₑ": 7.6, "effective_density_of_valence_states_at_300_K_per_cm3": 5.3e+20, "valence_top_at": "near k = (0, 0.47, 0)", "distance_to_the_next_valence_band_eV": 1.11}, "ground_state": {"method": "r²SCAN", "program": "dft", "energy_above_hull_meV_per_atom": 32, "magnetic_order": "none"}, "notes_on_the_results": {"notes": ["The gap of these bands, 0.18 eV, is well under HSE06's with spin–orbit coupling, 1.46, so their edges may be other states than the real ones, or have other shapes.", "The remaining notes are on the crystal's structure and ground state.", "In r²SCAN, a gap as narrow as this crystal's is often half the real one, or less."], "on_the_method": {"known_error": "These bands' gap is far from HSE06's, which our tests don't cover, and a light band's mass can then be off by a factor of two or more."}}, "run_times": {"this_property": ["r²SCAN single point with band energies, 5 runs (16 atoms, 120 k-points): from 12 s (bands at 88 k-points) to 32 s (bands at 257 k-points) on 16 vCPUs (AMD EPYC), summing to 1.9 min.", "r²SCAN single point with band energies (16 atoms, 120 k-points, bands at 1 k-point): 22 s on 4 vCPUs (AMD EPYC).", "BoltzTraP2, band interpolation and Boltzmann transport (16 atoms, 3 bands, 591 irreducible k-points): 9 s on 4 vCPUs (AMD EPYC).", "Together these used 33 vCPU-minutes."]}}